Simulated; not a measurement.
{"fragment": "Si2Cl6", "formula": "Si2Cl6", "covered_by": "CH2CHCH2*, 2 in the cell, or 1.9 a nm²", "face": "δ-Ni₂Si(100)", "about": "Part of a network of reactions for the thermal atomic layer deposition of Ni2Si on itself. The slab was cut from the crystal at rev-vdW-DF2's lattice (a = 5.016, b = 3.715, c = 7.040 Å), and is 6.9 Å thick, with its lowest 44% of atoms held and Ni outermost. In rev-vdW-DF2 it had the lowest surface energy, by only 1 to 3%, of 57 endings of 9 low-index faces that aren't polar, each in its smallest cell, at chemical potentials midway between those of the film's equilibria with its two neighbouring solids. In rev-vdW-DF2's tests of this slab with Cl, CO and an adatom, a finer k-mesh than the energies' moved an energy of adsorption by up to 0.007 eV (0.5%), a wider cell (where the site was the same) by 0.009 eV (0.7%), and more held layers by 0.07 eV (5.0%), where the percentages are of those energies' mean size. The film is taken to be this form of the crystal, though it may grow in another, or be amorphous.", "method": "Plane-wave PAW DFT in our DFT code. rev-vdW-DF2 made the structures and vibrations, from starts that learned potentials proposed, and r²SCAN+rVV10, optB88-vdW and RPBE are single points on those structures. optB88-vdW is close kin to rev-vdW-DF2, so their agreement shows little. RPBE has no dispersion, so it binds large fragments too weakly, to the slab and to each other. A star marks what is adsorbed. Energies are electronic, with no zero-point energy unless they say so. PET-MAD ran with D3 dispersion. The slab is Ni48Si24, with its lowest 32 atoms held, in a cell of 1.05 nm² by 27.5 Å, with a dipole correction. Its k-mesh is 2×2 shifted for structures and 3×3 for energies, which are extrapolated from a Gaussian smearing of 0.2 eV. Each energy had a search for lower electronic states. rev-vdW-DF2's also tested for a magnet, and the other methods have spin only where it found one. In a bond or a structure the slab's atoms are marked (s) and the layer's (l), and z is from the slab's highest atom under the layer alone. Atoms count as bonded within 1.22 times the sum of their covalent radii plus 0.1 Å, and hollows of different stacking aren't told apart. Wavenumbers are with the slab held still, so by the reduced mass the stretch of a bond to one of its atoms is too low, by up to about half where that atom is much the lighter. The layer is held still too, so the stretch of a heavy atom's bond to one of its light atoms can be several times too low. The layer's copies are spectators, and whatever the equation names is added to them. Every structure has that same count, which stay whole on the slab but are arranged anew, and its energy is taken against the layer alone, as its own search arranged it, which needn't be the lowest way. What is added can squeeze the spectators into the rest of a small cell, which can cost more than on a wide face at this coverage. Only a metal atom that is added, bare or in a complex, may bond to spectators, and not if one of its ligands is their like. Any other bond to one counts as another species, and so as another step. Whether such a layer would form, or last at a process's temperature, isn't tested here.", "the_layer_alone_in_rev-vdW-DF2": {"copies_by_their_bonds": {"C to 1 Ni (×3)": 2}}, "known_errors": ["Against 9 binding energies of H, O and small molecules on Ru, Rh and Ir, derived from measurements, the mean absolute error was 0.33 eV (29% of the mean size) in rev-vdW-DF2, 0.49 (43%) in r²SCAN+rVV10, 0.33 (29%) in optB88-vdW and 0.29 (25%) in RPBE. In rev-vdW-DF2, all of them were too strong. RPBE's error is mostly that of NH₃ and two alkanes, which it binds too weakly or not at all. In rev-vdW-DF2, 7 differences between them of over 0.2 eV (0.61 on average) were 25% off, and 100% had the right sign. So rev-vdW-DF2 missed our pass mark (0.2 eV and 25%, with differences under 50% off and 85% right in sign). Trends between faces are barely tested. No measured case had a halogen, a precursor or a large ligand, or was on Mo or a compound.", "That check is of clean faces. Among spectators only two values were checked, water's binding among O on Ru and CO's barrier to burning among O on Rh (with 0.44 of a layer, against the measured 0.5), and the mean absolute error was 0.18 eV (20% of the mean size) in rev-vdW-DF2, 0.33 (37%) in r²SCAN+rVV10, 0.18 (21%) in optB88-vdW and 0.27 (30%) in RPBE. These are too few for a pass.", "A lower arrangement may exist. A fragment that is no step's reactant has seldom had such a start.", "Of 161 random states and tops on covered faces, a search twice as long from another seed found one lower by over 0.1 eV for 29 (18%), by 1.12 eV at most, and only a higher one for 25. It found one for 1 of the 2 that had none.", "In 14 random cases with no spin in the narrower cells, VASP's r²SCAN+rVV10 gave the saddles' heights over their two ends within 0.008 eV of this program's on average (1.0% of their mean size), and 0.04 eV at worst."], "search": "The learned potential PET-MAD relaxed 56 starts, and then 32 changes to the lowest. The starts brought the free molecule down onto the layer or into a hole in it, or took its poses from the clean face, so a lower form may lie behind a barrier. Another learned potential relaxed the lowest again. DFT relaxed 5 of the proposed structures.", "reaction": "Si2Cl6(g) → Si2Cl6*", "its_energy_eV": {"covered": {"rev-vdW-DF2": -1.03, "r²SCAN+rVV10": -1.23, "optB88-vdW": -1.17, "RPBE": 0.86, "range": "2.09 eV, 195% of their mean size (0.20 eV without RPBE)", "signs": "differ, but only by RPBE's"}, "clean": {"rev-vdW-DF2": -1.1, "r²SCAN+rVV10": -1.34, "optB88-vdW": -1.19, "RPBE": 0.27}}, "rise_from_the_clean_face_eV": {"rev-vdW-DF2": 0.07, "r²SCAN+rVV10": 0.12, "optB88-vdW": 0.02, "RPBE": 0.59, "range": "0.57 eV, 285% of their mean size (0.10 eV without RPBE)", "signs": "too near zero to tell"}, "in_rev-vdW-DF2": {"bonded": "Cl to 1 Ni (×2)", "bonded_on_the_clean_face": "Cl to 1 Ni (×2)", "bonds_to_the_slab_Å": {"Cl1–Ni(s)": [2.31], "Cl6–Ni(s)": [2.32]}, "own_bonds_Å": {"Cl1–Si2": 2.1, "Si2–Cl3": 2.04, "Si2–Cl4": 2.05, "Si2–Si5": 2.35, "Si5–Cl6": 2.1, "Si5–Cl7": 2.05, "Si5–Cl8": 2.04}, "bader_charge_e": -0.09, "bader_charges_e": {"Cl1": -0.71, "Si2": 2.11, "Cl3": -0.72, "Cl4": -0.71, "Si5": 2.1, "Cl6": -0.71, "Cl7": -0.71, "Cl8": -0.72}, "work_function_eV": {"the_layer_alone": 4.36, "with_it": 3.95}, "wavenumbers_cm-1": "25 26 40 50 66 76 80 87 108 125 139 142 159 191 194 200 211 309 403 509 518 566 573 583", "to_the_nearest_spectators_Å": ["Cl1–H(l) 2.52", "Cl6–H(l) 2.56"], "structure_Å": "Cl1 0.00 0.00 2.18; Si2 1.60 0.74 3.32; Cl3 2.35 2.44 2.48; Cl4 0.90 1.11 5.20; Si5 3.25 -0.95 3.34; Cl6 2.53 -2.53 2.17; Cl7 3.56 -1.66 5.23; Cl8 5.00 -0.22 2.57; Ni(s) 0.09 0.29 -0.11; Ni(s) 2.77 -2.27 -0.11; H(l) -1.84 1.72 2.15; H(l) 5.04 -2.90 1.79"}, "run_times": ["a search for a fragment's layers with the learned potential PET-MAD (152 atoms): 7,235 s on 16 vCPUs (AMD EPYC).", "anneals by molecular dynamics, and relaxations with a learned potential, and not DFT (88 atoms): 114 s on one shared H100.", "relaxations with a learned potential, and not DFT, 2 runs (88 to 96 atoms): 1 to 3 s each on one shared H100.", "rev-vdW-DF2 relaxation of a slab in our DFT code, 10 runs (88 to 96 atoms): 106 to 565 s each on 16 vCPUs (AMD EPYC, Intel Xeon).", "rev-vdW-DF2 single point on a slab in our DFT code, with a search for lower electronic states, 4 runs (88 to 96 atoms): 36 to 504 s each on 16 vCPUs (AMD EPYC, Intel Xeon).", "a search for a fragment's poses with the learned potential PET-MAD (80 atoms): 563 s on 16 vCPUs (AMD EPYC).", "a search for a fragment's poses among spectators with the learned potential PET-MAD (96 atoms): 724 s on 16 vCPUs (Intel Xeon).", "r²SCAN+rVV10 single point on a slab in our DFT code, with a search for lower electronic states, 2 runs (88 to 96 atoms): 141 to 286 s each on 16 vCPUs (AMD EPYC, Intel Xeon).", "optB88-vdW single point on a slab in our DFT code, with a search for lower electronic states, 2 runs (88 to 96 atoms): 45 to 83 s each on 16 vCPUs (AMD EPYC, Intel Xeon).", "RPBE single point on a slab in our DFT code, with a search for lower electronic states, 2 runs (88 to 96 atoms): 114 to 159 s each on 16 vCPUs (Intel Xeon).", "rev-vdW-DF2 force constants of an adsorbate by finite differences in our DFT code, 2 runs (96 atoms): 360 to 568 s each on 16 vCPUs (AMD EPYC)."]}